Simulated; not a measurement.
{"formula": "BiI3", "space_group": "R-3", "property": "relaxed structure and ground state", "method": {"name": "r²SCAN+D3", "program": "dft", "in_general": "The crystal is relaxed with density functional theory in a plane-wave PAW code, using r²SCAN+D3, with spin. That is r²SCAN, a meta-GGA functional, with the D3(BJ) correction for dispersion forces. DFT starts from a learned potential's guess (PET-MAD or PET-OMat) where that lies near the starting structure, and from the starting structure too where the guess goes far. A few collinear magnetic orders are tried wherever a moment survives, and the relaxation keeps the starting symmetry unless such an order lowers it. All this is at 0 K, for perfectly ordered crystals, without zero-point energy, spin–orbit coupling or a Hubbard U. D3 adds an attraction between pairs of atoms, whose strength goes by their elements and their numbers of neighbours. It is used with Becke–Johnson damping and without its three-body term. D4 has one, but its pair terms differ too, since they depend on charges and have other fitted numbers. In the binding between layers, chains or molecules, that difference outweighed the triples in about half of 38 crystals that we compared. For some elements the pairs' strength can change abruptly with the number of neighbours, which put steps of up to 75 meV per atom in the energies of their measured crystals as we scaled the cells. Such steps turned up with Cr, Mn, Fe, Co, Ni, Ge, Mo, Tc, Ru, Pd, In, Sn, W, Re, Tl and Pb, though seldom with some of them.", "caveats": ["Spin–orbit coupling, which is left out, may narrow this gap. In our tests on 266 insulators with bismuth, pooled over methods from PBE and r²SCAN to hybrids and G₀W₀, it took 0.45 eV off the gap in the median, and up to 1.7."]}, "values": {"volume_Å3_per_atom": 43.58, "density_g_per_cm3": 5.62, "formation_energy_eV_per_atom": -0.519, "band_gap_eV": 2.75, "least_direct_gap_eV": 2.77, "magnetic_order": "none"}, "structure": {"cell": {"a": 7.584, "c": 20.999}, "sites": [["Bi", "6c", 0, 0, 0.1666], ["I", "18f", 0.0054, 0.3353, 0.9192]], "relaxed_in": "r²SCAN+D3", "starting_structure": "a measured one from the Crystallography Open Database", "before_relaxation": {"space_group": "R-3", "cell": {"a": 7.516, "c": 20.718}, "sites": [["Bi", "6c", 0, 0, 0.1667], ["I", "18f", 0.002, 0.3415, 0.9195]]}}, "measured": ["Measured at an unlisted temperature: a = 7.516 Å and c = 20.718 Å (Zeitschrift für Kristallographie 123, 67, 1966; COD 8104287). The relaxed volume is 3.2% larger. In the measured cell, the relaxed fractional coordinates put every atom within 0.07 Å of its measured place."], "notes_on_the_results": {"notes": ["Relaxed BiI₃: space group R-3, 8 atoms in the primitive cell, 43.58 Å³ per atom, 5.62 g/cm³", "Neighbours: Bi has 6 I (3 at 3.08 and 3 at 3.10 Å) [BiI₆ octahedron]. I has 2 Bi at 3.08 and 3.10 Å (90° apart).", "The strongest bonds, judged by their lengths, form layers, and the shortest contact between those is I–I at 4.23 Å.", "Formation energy: −0.519 eV per atom, from rhombohedral Bi (space group R-3m) and solid I₂ (space group Cmce).", "Magnetism: no moments survive from a start with parallel spins.", "Band gap (r²SCAN+D3): 2.75 eV, indirect, from a point near k = (0.09, 0.07, 0.85) to a point near k = (0, 0, 1.2). At their nearest, the two edges' k-points lie 0.17 Å⁻¹ apart. The least direct gap is 2.77 eV, at a point near k = (0, 0, 1). Spin–orbit coupling, which is left out, may narrow this gap. In our tests on 266 insulators with bismuth, pooled over methods from PBE and r²SCAN to hybrids and G₀W₀, it took 0.45 eV off the gap in the median, and up to 1.7. Here k is in the reciprocal axes of the conventional cell."]}, "run_times": {"this_calculation": ["r²SCAN+D3 single point (8 atoms, 3×3×3 k-mesh, spin-polarised): 11 s on 4 vCPUs (AMD EPYC).", "r²SCAN+D3 relaxation (8 atoms, 3×3×3 k-mesh, 6 steps): 17 s on 4 vCPUs (AMD EPYC).", "r²SCAN+D3 relaxation (8 atoms, 5×5×5 k-mesh, 3 steps): 8 s on 16 vCPUs (Intel Xeon).", "r²SCAN+D3 single point with band energies, 3 runs (8 atoms, 3×3×3 k-mesh): from 8 s (bands at 22 k-points) to 13 s (bands at 52 k-points) on 4 vCPUs (AMD EPYC), summing to 31 s.", "s-dftd3, D3 dispersion energies at several volumes (8 atoms): 1 s on 4 vCPUs (Intel Xeon).", "Together these used 6.1 vCPU-minutes."]}}